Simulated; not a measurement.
{"formula": "Nb2MnFe3", "space_group": "P6_3/mmc", "property": "Bader charges", "method": {"name": "r²SCAN, with Bader's analysis of the density", "program": "our DFT code", "known_error": "In our tests on over 100 crystals, our DFT code's and VASP's mean charges of an element differed by 0.01 e in the median, and by about 0.3 e at most, in perchlorates, where our DFT code's match a calculation with all the electrons."}, "notes": ["A Bader charge is not an oxidation state: in a salt it's usually smaller, and in an alloy it also counts how the atoms share the space.", "Our own script averages the atoms' charges, and gives any maximum of the density on a bond between two like atoms of a non-metal or metalloid to those atoms.", "Electrons between the atoms, as in an electride, count as an atom's unless the density has a maximum there.", "The remaining notes are on the crystal's structure and ground state.", "r²SCAN puts the magnetic metals Cr, Fe and Co too low in energy beside many of their compounds, so one that has been made can seem unstable, most of all where that element is among its competing phases.", "r²SCAN can give a metal moments that are too large, or that the real one lacks, and can choose the wrong order."], "caution": "The crystal's structure or ground state is in some doubt; see the notes after the results.", "values": {"mean_charges_e": {"Nb": 0.79, "Mn": -0.17, "Fe": -0.47}, "mean_basin_volumes_Å3": {"Nb": 15.2, "Mn": 12.7, "Fe": 13.2}}, "structure": {"cell": {"a": 4.862, "c": 8.062}, "sites": [["Nb", "4f", "1/3", "2/3", 0.0602], ["Mn", "2a", 0, 0, 0], ["Fe", "6h", 0.8302, 0.6604, 0.25]], "relaxed_in": "r²SCAN", "starting_structure": "a calculated one from the Open Quantum Materials Database"}, "ground_state": {"method": "r²SCAN", "program": "our DFT code", "energy_above_hull_meV_per_atom": 36, "magnetic_order": "ferrimagnetic"}, "notes_on_the_results": {"notes": ["The remaining notes are on the crystal's structure and ground state.", "In its magnetic order, a distortion shifts atoms by up to 0.05 Å, which is averaged out in the structure that is given."]}, "run_times": {"this_property": ["Our DFT code, r²SCAN single point with Bader charges (12 atoms, 600 k-points, spin-polarised): 46 s on 16 vCPUs (AMD EPYC)."]}}